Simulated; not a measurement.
{"formula": "C32H18F4", "space_group": "P-1", "property": "electric field gradients and quadrupole couplings", "method": {"name": "r²SCAN+rVV10", "program": "dft", "known_error": "In our tests on 74 crystals, 83 quadrupole couplings of various elements lay typically 10% from the measured ones, and within 25% four times in five, though small ones can be far off."}, "notes": ["The gradients are for atoms at rest. Vzz is the tensor's principal value of largest size. A coupling is the size of eQVzz/h, for the isotope's tabulated quadrupole moment Q (Stone, IAEA, INDC(NDS)-0833, 2021). A site's number counts its element's sites in the structure's order.", "Our tests had no ²H. Where water or a CH₃, NH₃ or NH₄ group turns, a measured coupling is an average, and can be far smaller.", "The remaining notes are on the crystal's structure and ground state.", "In a crystal of molecules, the gap in r²SCAN+rVV10 was typically 35 to 45% narrower than by G₀W₀ in our tests."], "caution": "Some of these results are doubtful; see the notes after them.", "structure": {"cell": {"a": 5.742, "b": 9.026, "c": 10.723, "alpha": 104.22, "beta": 100.84, "gamma": 99.96}, "sites": [["C", "2i", 0.003, 0.3501, 0.1164], ["C", "2i", 0.0047, 0.2537, 0.4854], ["C", "2i", 0.0443, 0.5859, 0.3056], ["C", "2i", 0.0886, 0.2241, 0.0535], ["C", "2i", 0.1046, 0.6386, 0.4445], ["C", "2i", 0.1197, 0.347, 0.765], ["C", "2i", 0.1418, 0.4571, 0.2365], ["C", "2i", 0.1739, 0.1938, 0.5563], ["C", "2i", 0.2225, 0.2375, 0.6951], ["C", "2i", 0.3155, 0.203, 0.1086], ["C", "2i", 0.3299, 0.0902, 0.5121], ["C", "2i", 0.3533, 0.0219, 0.385], ["C", "2i", 0.3696, 0.4341, 0.2911], ["C", "2i", 0.4019, 0.1496, 0.7457], ["C", "2i", 0.4554, 0.3088, 0.2276], ["C", "2i", 0.4746, 0.0672, 0.6236], ["H", "2i", 0.0225, 0.8577, 0.039], ["H", "2i", 0.0381, 0.78, 0.6221], ["H", "2i", 0.1759, 0.6368, 0.9268], ["H", "2i", 0.1642, 0.3813, 0.8725], ["H", "2i", 0.2321, 0.5881, 0.4991], ["H", "2i", 0.243, 0.0383, 0.2978], ["H", "2i", 0.3835, 0.1055, 0.0592], ["H", "2i", 0.3665, 0.7062, 0.73], ["H", "2i", 0.4835, 0.5177, 0.3821], ["F", "2i", 0.294, 0.0404, 0.8014], ["F", "2i", 0.4045, 0.7567, 0.1553]], "relaxed_in": "r²SCAN+rVV10", "starting_structure": "a measured one from the Crystallography Open Database"}, "values": {"sites": {"C1": {"Vzz_1e21_V_per_m2": 2.88, "asymmetry": 0.12}, "C2": {"Vzz_1e21_V_per_m2": 2.75, "asymmetry": 0.06}, "C3": {"Vzz_1e21_V_per_m2": 2.6, "asymmetry": 0.25}, "C4": {"Vzz_1e21_V_per_m2": 3.1, "asymmetry": 0.11}, "C5": {"Vzz_1e21_V_per_m2": 2.99, "asymmetry": 0.08}, "C6": {"Vzz_1e21_V_per_m2": 2.91, "asymmetry": 0.09}, "C7": {"Vzz_1e21_V_per_m2": 2.63, "asymmetry": 0.4}, "C8": {"Vzz_1e21_V_per_m2": 2.69, "asymmetry": 0.42}, "C9": {"Vzz_1e21_V_per_m2": 1.93, "asymmetry": 0.9}, "C10": {"Vzz_1e21_V_per_m2": 2.99, "asymmetry": 0.12}, "C11": {"Vzz_1e21_V_per_m2": 2.67, "asymmetry": 0.29}, "C12": {"Vzz_1e21_V_per_m2": 2.77, "asymmetry": 0.07}, "C13": {"Vzz_1e21_V_per_m2": 2.68, "asymmetry": 0.21}, "C14": {"Vzz_1e21_V_per_m2": -4.94, "asymmetry": 0.7}, "C15": {"Vzz_1e21_V_per_m2": 2.98, "asymmetry": 0.16}, "C16": {"Vzz_1e21_V_per_m2": 2.12, "asymmetry": 0.72}, "H1": {"Vzz_1e21_V_per_m2": 2.89, "asymmetry": 0.05, "Vzz_axis": "towards a neighbouring C", "isotope": "2H", "quadrupole_coupling_size_MHz": 0.2, "highest_NQR_line_MHz": 0.152}, "H2": {"Vzz_1e21_V_per_m2": 2.85, "asymmetry": 0.08, "Vzz_axis": "towards a neighbouring C", "isotope": "2H", "quadrupole_coupling_size_MHz": 0.197, "highest_NQR_line_MHz": 0.152}, "H3": {"Vzz_1e21_V_per_m2": 2.86, "asymmetry": 0.07, "Vzz_axis": "towards a neighbouring C", "isotope": "2H", "quadrupole_coupling_size_MHz": 0.198, "highest_NQR_line_MHz": 0.152}, "H4": {"Vzz_1e21_V_per_m2": 2.84, "asymmetry": 0.06, "Vzz_axis": "towards a neighbouring C", "isotope": "2H", "quadrupole_coupling_size_MHz": 0.196, "highest_NQR_line_MHz": 0.15}, "H5": {"Vzz_1e21_V_per_m2": 2.91, "asymmetry": 0.07, "Vzz_axis": "towards a neighbouring C", "isotope": "2H", "quadrupole_coupling_size_MHz": 0.201, "highest_NQR_line_MHz": 0.154}, "H6": {"Vzz_1e21_V_per_m2": 2.85, "asymmetry": 0.07, "Vzz_axis": "towards a neighbouring C", "isotope": "2H", "quadrupole_coupling_size_MHz": 0.197, "highest_NQR_line_MHz": 0.151}, "H7": {"Vzz_1e21_V_per_m2": 2.9, "asymmetry": 0.05, "Vzz_axis": "towards a neighbouring C", "isotope": "2H", "quadrupole_coupling_size_MHz": 0.2, "highest_NQR_line_MHz": 0.153}, "H8": {"Vzz_1e21_V_per_m2": 2.91, "asymmetry": 0.06, "Vzz_axis": "towards a neighbouring C", "isotope": "2H", "quadrupole_coupling_size_MHz": 0.201, "highest_NQR_line_MHz": 0.154}, "H9": {"Vzz_1e21_V_per_m2": 2.87, "asymmetry": 0.07, "Vzz_axis": "towards a neighbouring C", "isotope": "2H", "quadrupole_coupling_size_MHz": 0.198, "highest_NQR_line_MHz": 0.152}, "F1": {"Vzz_1e21_V_per_m2": 27.5, "asymmetry": 0.09}, "F2": {"Vzz_1e21_V_per_m2": 27.6, "asymmetry": 0.07}}}, "ground_state": {"method": "r²SCAN+rVV10", "program": "dft", "energy_above_hull_meV_per_atom": 193, "magnetic_order": "none"}, "notes_on_the_results": {"notes": ["Where the asymmetry is near 1, Vzz's sign and axis say little.", "The remaining notes are on the crystal's structure and ground state.", "Its volume ends 6% smaller than in the measured structure from which it began. The calculation leaves out thermal and zero-point expansion."]}, "run_times": {"this_property": ["r²SCAN+rVV10 single point with electric field gradients (54 atoms, 84 k-points): 18 s on 16 vCPUs (AMD EPYC)."]}}